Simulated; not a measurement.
{"formula": "BaGa4Se7", "space_group": "Pmn2_1", "property": "spin–orbit splittings at the band edges", "method": {"name": "r²SCAN with spin–orbit coupling", "program": "dft", "known_error": "In our tests on 11 semiconductors with no atom heavier than tellurium, r²SCAN's split-off energies were typically 5% under the measured ones (in Carrier and Wei, arXiv:cond-mat/0403409), while its gaps are usually too narrow, and its spin splittings have had only one test against measurement (Sakano et al., arXiv:1205.3005)."}, "notes": ["The bands, and so the gap, were made self-consistent with spin–orbit coupling, with no atom moved.", "Coordinates of k are in the reciprocal axes of the conventional cell.", "The remaining notes are on the crystal's structure and ground state.", "The gap in r²SCAN+rVV10 is typically 20 to 30% too narrow, by our tests."], "values": {"r²SCAN_gap_without_the_coupling_eV": 2.22, "r²SCAN_gap_with_the_coupling_eV": 2.16, "valence_top_at": "Γ", "conduction_bottom_at": "near k = (0, 0.04, 0)", "valence_spin_splitting_meV": 0, "valence_spin_splitting_coefficient_α_eV_Å": 0.05, "conduction_spin_splitting_meV": 6, "conduction_spin_splitting_coefficient_α_eV_Å": 0.09}, "measured": ["Measured on BaGa4Se7 (Pc): band gap 2.91 eV (80 K).", "Measured on BaGa4Se7 (phase not stated): band gap 2.73 eV (direct).", "Measured on BaGa4Se7 (Pc): band gap 2.64 eV."], "structure": {"cell": {"a": 15.383, "b": 6.51, "c": 6.217}, "sites": [["Ba", "2a", 0, 0.157, 0], ["Ga", "4b", 0.1204, 0.6698, 0.3649], ["Ga", "4b", 0.2487, 0.1849, 0.3816], ["Se", "2a", 0, 0.8686, 0.4893], ["Se", "4b", 0.1119, 0.321, 0.4799], ["Se", "4b", 0.1127, 0.6895, 0.9804], ["Se", "4b", 0.2423, 0.1775, 0.9857]], "relaxed_in": "r²SCAN+rVV10", "starting_structure": "a calculated one from the Alexandria database"}, "ground_state": {"method": "r²SCAN+rVV10", "program": "dft", "energy_above_hull_meV_per_atom": 3, "magnetic_order": "none"}, "notes_on_the_results": {"notes": ["Without the coupling, the conduction edge at Γ has three levels within 280 meV. With it, the second pair of levels there lies 246 meV higher than the first, and the third 281 meV higher. The closest fit to one threefold level has a split-off energy of 6.8 meV. That doesn't count as a value, since unrelated levels can fit so small an energy by chance.", "Without the coupling, the valence edge isn't a threefold level that lies clear of the other bands, so it gets no split-off energy.", "Spins at the valence edge: the band's two branches lie within 1 meV of each other. Near Γ they part by 2αk, with a linear coefficient α of 0.05 eV Å along [0 1 0] and next to nothing across it. The spins keep mostly to one axis, along [1 0 0]. Their component along it makes up 95% of their squared length, with each direction of k weighted by its splitting squared. Rashba's pattern makes up 29% of the spins' squared length, with the same weights.", "Spins at the conduction edge: the band's two branches lie 5.9 meV apart. The edge lies 0.040 Å⁻¹ from Γ, where time reversal makes them meet, and 2.1 meV lower than the band there. Near Γ they part by 2αk, with a linear coefficient α of 0.09 eV Å across [0 0 1] and next to nothing along it. The spins turn the opposite way to k as k goes round the point, in Dresselhaus's pattern. Their component along any one axis makes up at most 58% of their squared length, with each direction of k weighted by its splitting squared. Rashba's pattern makes up 1% of the spins' squared length, with the same weights."]}, "run_times": {"this_property": ["r²SCAN single point (24 atoms, 18 k-points): 2.1 min on 4 vCPUs (Intel Xeon).", "r²SCAN single point (24 atoms, 60 k-points): 34 s on 16 vCPUs (Intel Xeon).", "r²SCAN single point with band energies (24 atoms, 18 k-points, bands at 36 k-points): 49 s on 16 vCPUs (Intel Xeon).", "r²SCAN single point with band energies, 2 runs (24 atoms, 18 k-points): 2.5 min (bands at 4 k-points) and 2.9 min (bands at 7 k-points) on 4 vCPUs (Intel Xeon).", "r²SCAN+SOC single point with band energies (24 atoms, 18 k-points, with a search for the band edges over many further k-points): 4.5 min on 16 vCPUs (Intel Xeon).", "Together these used 2.1 vCPU-hours."]}}